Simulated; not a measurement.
{"formula": "Ge4SeS3", "space_group": "P-1", "property": "a dopant's or impurity's charge states, levels and formation energy", "of": {"defect": "interstitial Fe"}, "series": ["Guests between the atoms in Ge4SeS3 (P-1)", "Fe between the atoms in different crystals"], "results": {"r²SCAN+rVV10": {"method": {"name": "r²SCAN+rVV10 supercell at one k-point, searched from several starting structures in PBEsol, corrected for its size, and set against HSE06's band edges, with the energies of the states that are stable or nearly so from a larger supercell of 144 atoms at four k-points", "program": "VASP 6.6.1 for the supercells and the alignment of the band edges, and our DFT code for the host's permittivities, gap in HSE06 and competing phases, with our own scripts for the search, the relaxations and the size correction", "known_error": "As it's run here, against 10 measured levels of interstitials (all in Si or Ge), this method was 0.08 eV off on average, or 7% of the gap (18% at worst), where guessing mid-gap is 27% off. Any that it didn't find in the gap (2) count as at its edge. That passed our mark. The tests of the method as it's run here weren't blind: the calculation, and our rules for which values count, were refined after results on those cases had been seen, though nothing was fitted to them. Formation energies were checked only for 8 interstitial 3d metals in Si, and were 0.43 eV (16%) from measured ones on average, and mostly too low.", "formation_energies": "They are VASP's, all shifted by under 0.01 eV, which is our DFT code's difference from it on single points at a charge of +1, each with its own elements. That is because VASP's PAW files here are lighter. At a charge of −2 the shifted energy still lies about 0.11 eV below our DFT code's."}, "values": {"host_band_gap_in_HSE06_eV": 1.62, "stable_charges": [2, 1, 0, -1, -2], "further_charges_may_be_stable": true, "transition_levels": [{"charges": "+2/+1", "above_valence_band_eV": 0.49, "below_conduction_band_eV": 1.13}, {"charges": "+1/0", "above_valence_band_eV": 1.02, "below_conduction_band_eV": 0.59}, {"charges": "0/-1", "above_valence_band_eV": 1.06, "below_conduction_band_eV": 0.56}, {"charges": "-1/-2", "above_valence_band_eV": 1.14, "below_conduction_band_eV": 0.48}], "formation_energy_with_fermi_level_at_valence_band_top_eV": {"+4": 1.67, "+3": 0.86, "+2": 0.72, "+1": 1.21, "0": 2.23, "-1": 3.29, "-2": 4.43}, "formation_energy_with_fermi_level_in_mid_gap_eV": 2.02, "growth_for_these_energies": {"favours_the_defect": "most", "chemical_potentials_from_elements_at_0_K_eV": {"Fe": -0.56}, "in_equilibrium_with": ["the phases into which the crystal would decompose, in its place", "elemental Ge", "solid GeS₂ from the Materials Project", "solid Fe₂GeS₄ from our own calculations"]}, "unpaired_electrons": {"+2": 4, "+1": 3, "0": 2, "-1": 1, "-2": 0}, "capture_of_a_carrier": {"check_of_the_relaxation_energy": {"method": "r²SCAN+rVV10 in VASP, on its own structures, corrected for each cell's size", "in_the_first_supercell_at_one_k_point_eV": 0.52, "in_144_atoms_with_four_k_points_eV": 0.52}, "charge_before": 0, "captures": "hole", "zero_phonon_line_eV": 1.02, "relaxation_energy_eV": 0.52, "mean_phonon_energy_meV": 20, "huang_rhys_factor": 26.2, "classical_barrier_to_nonradiative_capture_eV": 0.12, "emission_peak_if_radiative_eV": 0.51, "emission_width_at_300_K_eV": 0.4}}, "bader_charges": {"method": "Bader's partition of r²SCAN+rVV10's density in our DFT code, on VASP's structures and spins, in units of e. They are usually much smaller than formal charges.", "by_the_cell's_charge": {"+2": {"guest": 0.84, "nearest_neighbours": [{"element": "Ge", "count": 3, "mean_charge": 0.78, "in_the_perfect_crystal": 0.82}, {"element": "S", "count": 3, "mean_charge": -0.87, "in_the_perfect_crystal": -0.86}]}, "+1": {"guest": 0.61, "nearest_neighbours": [{"element": "Ge", "count": 3, "mean_charge": 0.76, "in_the_perfect_crystal": 0.82}, {"element": "S", "count": 3, "mean_charge": -0.89, "in_the_perfect_crystal": -0.86}]}, "0": {"guest": 0.39, "nearest_neighbours": [{"element": "Ge", "count": 3, "mean_charge": 0.71, "in_the_perfect_crystal": 0.82}, {"element": "S", "count": 3, "mean_charge": -0.88, "in_the_perfect_crystal": -0.86}]}, "−1": {"guest": 0.32, "nearest_neighbours": [{"element": "Ge", "count": 3, "mean_charge": 0.66, "in_the_perfect_crystal": 0.84}, {"element": "S", "count": 3, "mean_charge": -0.88, "in_the_perfect_crystal": -0.86}]}, "−2": {"guest": 0.22, "nearest_neighbours": [{"element": "Ge", "count": 3, "mean_charge": 0.59, "in_the_perfect_crystal": 0.84}, {"element": "S", "count": 3, "mean_charge": -0.89, "in_the_perfect_crystal": -0.86}]}}}, "second_code": {"method": "Our DFT code repeated the stable states in r²SCAN+rVV10 as single points on VASP's structures and spins, with its own PAW files and its own energies of the elements. It then searched each for a lower electronic state, with the spin free and the atoms held. The structures, the band edges, any change in a larger supercell and any hydrogen-like estimate are taken from the first calculation, so those aren't checked.", "levels_above_valence_band": {"(+2/+1)": {"VASP_eV": 0.49, "dft_eV": 0.5, "difference_as_percent_of_the_gap": 0.7}, "(+1/0)": {"VASP_eV": 1.02, "dft_eV": 1.07, "difference_as_percent_of_the_gap": 2.8}, "(0/−1)": {"VASP_eV": 1.06, "dft_eV": 1.08, "difference_as_percent_of_the_gap": 1.2}, "(−1/−2)": {"VASP_eV": 1.14, "dft_eV": 1.18, "difference_as_percent_of_the_gap": 2.7}}, "formation_energy_from_the_elements_in_mid_gap": {"VASP_eV": 1.46, "dft_eV": 1.46, "difference_as_percent": -0.1}, "search_by_charge": {"+2": "It found no state more than 0.05 eV lower.", "+1": "It found no state more than 0.05 eV lower.", "0": "It found no state more than 0.05 eV lower.", "−1": "It found no state more than 0.05 eV lower.", "−2": "It found no state more than 0.05 eV lower."}}, "g0w0": {"method": "Our DFT code ran G₀W₀ from r²SCAN, without spin–orbit coupling, on the host's own cell, with a k-mesh of 3×3×2, and on the defect's closed shells, with the supercell's 64 sites and one k-point. A closed shell's quasiparticle gives the level with the atoms held, and our own code corrects that for the cell's size, taking its charge as a point. VASP's energy of the relaxation that follows is added where an electron leaves, and subtracted where one arrives. A level that takes several electrons at once is the mean of its steps. These levels weren't converged in the cell's size or checked against measurements, and a d or f level can depend strongly on the functional from which G₀W₀ starts.", "host's_gap_eV": 1.77, "levels": {"(−1/−2)": {"r²SCAN+rVV10's_level_as_percent_of_HSE06's_gap": 70, "G₀W₀'s_level_above_its_valence_band_eV": 1.28, "as_percent_of_its_gap": 72, "steps": [{"from_charge": -2, "to_charge": -1, "G₀W₀'s_level_with_the_atoms_held_eV": 1.03, "r²SCAN+rVV10's_relaxation_energy_eV": 0.34, "change_in_a_larger_supercell_eV": -0.09}]}}}}, "HSE06": {"method": {"name": "HSE06 supercell at one k-point, with the atoms relaxed from where r²SCAN+rVV10 left them after a search in PBEsol, and also from where the other hybrid did, and corrected for its size, with r²SCAN+rVV10's changes of energy in a larger supercell of 144 atoms at four k-points", "program": "Our DFT code, after the semilocal runs in VASP 6.6.1, with our own scripts for the search, the relaxations and the size correction", "known_error": "As it's run here, against 9 measured levels of interstitials (all in Si or Ge), this method was 0.13 eV off on average, or 12% of the gap (28% at worst), where guessing mid-gap is 26% off. Any that it didn't find in the gap (2) count as at its edge. That missed our pass mark, since it lacked over a fifth of the levels. It gave no value for 1 more. The tests of the method as it's run here weren't blind: the calculation, and our rules for which values count, were refined after results on those cases had been seen, though nothing was fitted to them."}, "values": {"host_band_gap_eV": 1.64, "stable_charges": [2, 1, 0, -2], "transition_levels": [{"charges": "+2/+1", "above_valence_band_eV": 0.75, "below_conduction_band_eV": 0.89}, {"charges": "+1/0", "above_valence_band_eV": 1.32, "below_conduction_band_eV": 0.32}, {"charges": "0/-2", "above_valence_band_eV": 1.4, "below_conduction_band_eV": 0.24}]}}, "DD-RSH-CAM": {"method": {"name": "DD-RSH-CAM supercell at one k-point, with the atoms relaxed from where r²SCAN+rVV10 left them after a search in PBEsol, and also from where the other hybrid did, and corrected for its size, with r²SCAN+rVV10's changes of energy in a larger supercell of 144 atoms at four k-points", "program": "Our DFT code, after the semilocal runs in VASP 6.6.1, with our own scripts for the search, the relaxations and the size correction", "known_error": "As it's run here, against 9 measured levels of interstitials (all in Si or Ge), this method was 0.23 eV off on average, or 20% of the gap (54% at worst), and mostly too high, where guessing mid-gap is 26% off. Any that it didn't find in the gap (2) count as at its edge. That missed our pass mark, since it lacked over a fifth of the levels. It gave no value for 1 more. The tests of the method as it's run here weren't blind: the calculation, and our rules for which values count, were refined after results on those cases had been seen, though nothing was fitted to them."}, "values": {"host_band_gap_eV": 1.57, "stable_charges": [2, 0, -2], "further_charges_may_be_stable": true, "transition_levels": [{"charges": "+2/0", "above_valence_band_eV": 1.01, "below_conduction_band_eV": 0.57}, {"charges": "0/-2", "above_valence_band_eV": 1.4, "below_conduction_band_eV": 0.18}]}}}, "formation_energy_from_the_elements_in_mid_gap": {"about": "The guest comes from its element at 0 K, and any atom that it replaces returns to its own, so no compound limits their chemical potentials. The Fermi level is in the middle of HSE06's gap, and each method has its own lowest charge there. The elements have r²SCAN's structures and magnetic orders in each method, but for weak moments and moves worth under 0.05 eV, and any change that r²SCAN found in a larger supercell is added in each. Unless it's noted otherwise, the r²SCAN and rev-vdW-DF2 values are VASP's, shifted by our DFT code's difference from it on single points in r²SCAN. The HSE06 value comes from the same code and supercells as its levels, with no dispersion forces. The rev-vdW-DF2 value comes from single points in VASP on r²SCAN's structures and spins, at each charge within 0.5 eV of the lowest in r²SCAN. HSE06's and rev-vdW-DF2's formation energies haven't been checked against measurements. The charge in mid-gap is +1 in r²SCAN+rVV10, +1 in HSE06, 0 in rev-vdW-DF2. HSE06's value rests on elemental Fe, and a hybrid is poorly suited to a magnetic metal.", "r²SCAN+rVV10": {"program": "VASP, shifted towards our DFT code", "charge": 1, "energy_eV": 1.46}, "HSE06": {"program": "our DFT code", "charge": 1, "energy_eV": 1.04, "by_charge_with_fermi_level_at_valence_band_top_eV": {"+2": -0.52, "+1": 0.23, "0": 1.54, "−2": 4.33}}, "rev-vdW-DF2": {"program": "VASP, shifted towards our DFT code", "charge": 0, "energy_eV": 1.45}, "agreement": {"on_the_sign": "they agree", "spread_eV": 0.42, "spread_as_percent_of_the_mean_size": 32}}, "explaining_quantities": {"about": "These are for the first supercell, and the charges that came out stable, except those whose energy is only an estimate. Each functional relaxes from the last one's structure, and stops once it's predicted to gain under 8 meV more (16 in r²SCAN, after its first step), so distances may be a few hundredths of an Å off its own minimum, or still the last one's. One k-point can split bonds that should be equal, by as much as 6% for a soft centre in a narrow gap, and so a splitting of that size doesn't show a real distortion. A guest's move off its site may be false too. Orbitals are Kohn–Sham ones at the supercell's one k-point, which misses the band edges, and count from that functional's own valence-band top with no correction for the cell's charge, so they aren't transition levels. The nearest atoms needn't all be bonded.", "host_band_edges_on_r²SCAN+rVV10's_structure_with_the_mean_potentials_aligned": {"r²SCAN+rVV10": {"valence_band_top_eV": 0.0, "conduction_band_bottom_eV": 1.24}, "HSE06": {"valence_band_top_eV": -0.19, "conduction_band_bottom_eV": 1.43}}, "host_static_permittivity_in_r²SCAN_principal_values": [16.8, 17.2, 20.9], "r²SCAN+rVV10": {"moments_and_shares": "within VASP's atomic spheres", "by_charge": {"+2": {"nearest_atoms_Å": {"S": [2.22, 2.44, 2.44], "Ge": [2.47, 2.56, 2.61]}, "largest_move_of_a_host_atom_Å": 0.6, "the_cell's_moment_μB": 4, "moment_on_the_guest_μB": 3.1, "highest_filled_orbital": {"eV": -0.08, "percent_on_the_guest": 14}, "lowest_empty_orbital": {"eV": 0.77, "percent_on_the_guest": 62}}, "+1": {"nearest_atoms_Å": {"S": [2.31, 2.39, 2.55], "Ge": [2.38, 2.4, 2.58]}, "largest_move_of_a_host_atom_Å": 0.45, "the_cell's_moment_μB": 3, "moment_on_the_guest_μB": 2.57, "highest_filled_orbital": {"eV": 0.18, "percent_on_the_guest": 69}, "lowest_empty_orbital": {"eV": 1.15, "percent_on_the_guest": 30}}, "0": {"nearest_atoms_Å": {"S": [2.28, 2.48, 2.49], "Ge": [2.31, 2.33, 2.36]}, "largest_move_of_a_host_atom_Å": 0.74, "the_cell's_moment_μB": 2, "moment_on_the_guest_μB": 1.56, "highest_filled_orbital": {"eV": 0.28, "percent_on_the_guest": 25}, "lowest_empty_orbital": {"eV": 1.04, "percent_on_the_guest": 29}}, "-1": {"nearest_atoms_Å": {"S": [2.24, 2.44, 2.53], "Ge": [2.3, 2.3, 2.31]}, "largest_move_of_a_host_atom_Å": 0.76, "the_cell's_moment_μB": 1, "moment_on_the_guest_μB": 0.98, "highest_filled_orbital": {"eV": 0.33, "percent_on_the_guest": 32}, "lowest_empty_orbital": {"eV": 1.17, "percent_on_the_guest": 37}}, "-2": {"nearest_atoms_Å": {"S": [2.2, 2.43, 2.5], "Ge": [2.26, 2.28, 2.29]}, "largest_move_of_a_host_atom_Å": 0.77, "the_cell's_moment_μB": 0, "highest_filled_orbital": {"eV": 0.47, "percent_on_the_guest": 38}, "lowest_empty_orbital": {"eV": 1.39, "percent_on_the_guest": 7}}}}, "HSE06": {"moments_and_shares": "Hirshfeld's and Voronoi's, in our DFT code", "by_charge": {"+2": {"nearest_atoms_Å": {"S": [2.29, 2.47, 2.46], "Ge": [2.49, 2.62, 2.68]}, "largest_move_of_a_host_atom_Å": 0.56, "the_cell's_moment_μB": 4, "moment_on_the_guest_μB": 3.35, "highest_filled_orbital": {"eV": -0.19, "percent_on_the_guest": 4}, "lowest_empty_orbital": {"eV": 1.53, "percent_on_the_guest": 23}}, "+1": {"nearest_atoms_Å": {"Ge": [2.37, 2.49, 2.68], "S": [2.37, 2.39, 2.56]}, "largest_move_of_a_host_atom_Å": 0.33, "the_cell's_moment_μB": 3, "moment_on_the_guest_μB": 2.7, "highest_filled_orbital": {"eV": 0.03, "percent_on_the_guest": 59}, "lowest_empty_orbital": {"eV": 1.69, "percent_on_the_guest": 2}}, "0": {"nearest_atoms_Å": {"S": [2.3, 2.45, 2.63], "Ge": [2.4, 2.49, 2.6]}, "largest_move_of_a_host_atom_Å": 0.51, "the_cell's_moment_μB": 2, "moment_on_the_guest_μB": 2.58, "highest_filled_orbital": {"eV": 0.84, "percent_on_the_guest": 13}, "lowest_empty_orbital": {"eV": 1.72, "percent_on_the_guest": 2}}, "-2": {"nearest_atoms_Å": {"S": [2.32, 2.62, 2.77], "Ge": [2.54, 2.57, 2.61]}, "largest_move_of_a_host_atom_Å": 1.23, "the_cell's_moment_μB": 4, "moment_on_the_guest_μB": 3.4, "highest_filled_orbital": {"eV": 0.59, "percent_on_the_guest": 6}, "lowest_empty_orbital": {"eV": 1.64, "percent_on_the_guest": 8}}}}, "DD-RSH-CAM": {"moments_and_shares": "Hirshfeld's and Voronoi's, in our DFT code", "by_charge": {"+2": {"nearest_atoms_Å": {"S": [2.35, 2.47, 2.47], "Ge": [2.51, 2.69, 2.75]}, "largest_move_of_a_host_atom_Å": 0.55, "the_cell's_moment_μB": 4, "moment_on_the_guest_μB": 3.62, "highest_filled_orbital": {"eV": -0.25, "percent_on_the_guest": 1}, "lowest_empty_orbital": {"eV": 1.61, "percent_on_the_guest": 4}}, "0": {"nearest_atoms_Å": {"S": [2.35, 2.41], "Ge": [2.54, 2.56]}, "largest_move_of_a_host_atom_Å": 0.87, "the_cell's_moment_μB": 4, "moment_on_the_guest_μB": 3.69, "highest_filled_orbital": {"eV": 0.4, "percent_on_the_guest": 6}, "lowest_empty_orbital": {"eV": 1.61, "percent_on_the_guest": 2}}, "-2": {"nearest_atoms_Å": {"S": [2.37, 2.65, 2.75], "Ge": [2.58, 2.62, 2.66]}, "largest_move_of_a_host_atom_Å": 1.23, "the_cell's_moment_μB": 4, "moment_on_the_guest_μB": 3.67, "highest_filled_orbital": {"eV": 0.54, "percent_on_the_guest": 4}, "lowest_empty_orbital": {"eV": 1.63, "percent_on_the_guest": 2}}}}}, "structure": {"host": {"relaxed_in": "r²SCAN+rVV10", "relaxed_by": "our DFT code", "cell": {"a": 5.773, "b": 5.773, "c": 11.269, "alpha": 101.96, "beta": 101.63, "gamma": 101.46}, "sites": [["Ge", "2i", 0.1141, 0.2519, 0.1172], ["Ge", "2i", 0.2436, 0.6238, 0.6297], ["Ge", "2i", 0.2426, 0.8629, 0.371], ["Ge", "2i", 0.3783, 0.2491, 0.8775], ["Se", "2i", 0.299, 0.2985, 0.3499], ["S", "2i", 0.1939, 0.2135, 0.657], ["S", "2i", 0.2077, 0.6946, 0.1495], ["S", "2i", 0.2966, 0.8087, 0.8512]], "starting_structure": "an ordered model of a disordered alloy, made by putting other elements into a structure from the Materials Project or the Crystallography Open Database and relaxing it with the learned potential PET-OMat"}, "defect_in_r²SCAN+rVV10": {"supercell_vectors_Å": [[2.353, -11.303, 0.0], [-11.546, -0.059, -0.001], [-3.515, 2.827, -10.665]], "the_16_nearest_atoms_from_the_guest_by_charge_Å": {"+2": [["S", 0.77, -0.54, -2.01], ["S", -0.25, -1.98, 1.4], ["S", 1.88, 0.65, 1.42], ["Ge", -1.66, 1.33, 1.26], ["Ge", -1.73, -0.99, -1.6], ["Ge", 0.59, 1.95, -1.63], ["Ge", 2.19, -1.77, 1.2], ["Se", -1.08, 0.89, 3.64], ["S", -2.83, 2.31, -1.82], ["S", -1.62, -3.35, -1.83], ["S", 2.94, 2.35, -1.8], ["Ge", -3.71, -1.65, 1.06], ["Ge", 0.81, 3.98, 1.06], ["S", -3.91, 0.79, 1.38], ["Ge", -0.87, -1.64, 3.8], ["S", -1.62, 3.66, 1.39]], "+1": [["S", 0.78, -1.11, -1.87], ["Ge", -1.69, 1.15, 1.22], ["S", 1.88, 0.47, 1.41], ["Ge", 0.57, 1.82, -1.45], ["S", -0.29, -2.13, 1.37], ["Ge", -1.66, -1.25, -1.53], ["Ge", 2.15, -1.96, 1.2], ["Se", -1.1, 0.69, 3.61], ["S", -2.87, 2.08, -1.79], ["Ge", 0.77, 3.79, 1.09], ["S", 2.92, 2.15, -1.76], ["S", -1.66, 3.48, 1.41], ["Ge", 1.44, 1.02, 3.8], ["S", -3.96, 0.61, 1.41], ["S", 0.06, 2.02, -3.77], ["Ge", -0.88, -1.84, 3.77]], "0": [["S", 1.32, -1.05, -1.55], ["Ge", -1.69, -0.97, -1.25], ["Ge", -1.46, 1.18, 1.38], ["Ge", 0.55, 1.91, -1.27], ["S", 1.89, 0.58, 1.5], ["S", -0.22, -1.97, 1.5], ["Ge", 2.2, -1.82, 1.34], ["S", -2.77, 2.23, -1.64], ["Se", -0.96, 0.78, 3.81], ["S", 2.96, 2.26, -1.57], ["S", -1.58, -3.38, -1.58], ["S", -3.76, 0.72, 1.55], ["S", -1.51, 3.53, 1.56], ["Ge", 0.91, 3.9, 1.24], ["S", 0.17, 2.13, -3.61], ["Ge", -3.65, -1.72, 1.23]], "-1": [["S", -1.31, 0.95, 1.55], ["Ge", 1.72, 0.86, 1.26], ["Ge", -0.49, -2.0, 1.02], ["Ge", 1.43, -1.2, -1.37], ["S", 0.19, 1.89, -1.53], ["S", -1.89, -0.75, -1.51], ["Ge", -2.23, 1.68, -1.35], ["S", 0.9, -0.87, -3.69], ["S", 1.57, 3.27, 1.6], ["S", 2.78, -2.37, 1.61], ["Ge", -1.71, 3.41, 1.27], ["S", -3.0, -2.35, 1.54], ["S", 3.75, -0.8, -1.55], ["S", 1.6, -3.55, -1.41], ["S", 2.07, 0.48, 3.59], ["Ge", 3.69, 1.61, -1.2]], "-2": [["S", -1.23, 0.96, 1.55], ["Ge", -0.46, -1.98, 0.99], ["Ge", 1.89, 0.77, 1.01], ["Ge", 1.42, -1.19, -1.35], ["S", 0.25, 1.88, -1.51], ["S", -1.86, -0.73, -1.51], ["Ge", -2.19, 1.71, -1.36], ["S", 0.92, -0.86, -3.67], ["S", 1.59, 3.28, 1.55], ["Ge", -1.64, 3.39, 1.28], ["S", 2.85, -2.37, 1.59], ["S", -2.96, -2.37, 1.56], ["S", 2.14, 0.47, 3.48], ["S", 1.63, -3.54, -1.4], ["S", 3.77, -0.79, -1.52], ["Ge", -1.15, 0.82, 3.93]]}}}, "notes": {"on all the methods": ["Charges from +4 to −2 were calculated, in a supercell of 64 atoms whose images lie 11.5 Å apart. There, at one mean-value k-point, away from Γ, VASP relaxed 263 defect structures with PBEsol, and then, with r²SCAN+rVV10, the best at each charge that the defect held. A relaxation stops, often at its first step in the second functional, once it is predicted to gain under 4 meV more in the first or 8 meV in the second (16 after its first step), and that gain is counted. One that runs out of steps may have up to 50 meV left. The size correction (after Kumagai and Oba) uses a static permittivity of 17 to 21 by axis. Of the structures in PBEsol, 144 began from random places, at charges of +3, +2, +1, 0, −1 and −2, and two of these came to no usable end. An earlier best structure at each such charge was also relaxed further in PBEsol, towards a tolerance of 0.2 meV. Where PBEsol left other forms near the best there, the lowest few were relaxed in r²SCAN+rVV10 too. Last, two in PBEsol began from the best structure of a nearby charge. That stage found no clearly lower state that is counted.", "Only its likeliest places and some random ones were calculated, so a lower one may have been missed.", "A guest that takes a host atom's site, and leaves that atom between the others, can count as this defect too, but the search often misses such forms. The values aren't compared with those of the two as separate defects, which may cost less.", "Only the nearest neighbours are listed, so longer bonds may be left out.", "Every value leaves out spin–orbit coupling, which in r²SCAN+rVV10 hardly changes the host's gap.", "The host was relaxed with its symmetry kept. On a coarser k-mesh that both codes took, VASP's gap with the supercell's PAW files differs from our DFT code's in HSE06 by +0.005 eV (+0.3%), and in DD-RSH-CAM by +0.045 eV (+2.9%). The conduction-band bottom is set by our DFT code's gap, so depths below it from VASP's cells would change by as much against VASP's own.", "DD-RSH-CAM's share of exact exchange comes from the electronic permittivity in r²SCAN, and wasn't made self-consistent. Fitted to the screening in the random-phase approximation on r²SCAN's bands, its inverse range is 1.26 Å⁻¹.", "The search can still miss a lower structure. In 91 settled defects of a random sample, twelve further random starting structures at each charge that they held lowered the least energy at some Fermi level by over 0.1 eV in 11, in r²SCAN's first supercell. The median of those falls was 0.4 eV (17% of the gap), and the largest 1.9 eV. Counting unstable charges too, 27 of 424 states fell by over 0.1 eV. This record's search had one more round than was tested there, and how often that still misses a structure wasn't measured.", "To scale any error here, 0.1 eV is 6.2% of this crystal's gap in HSE06. The tests and other runs of ours that the methods' notes cite mostly used earlier builds of the programs."], "on r²SCAN+rVV10": ["Aligned by the mean electrostatic potential, HSE06's valence-band top lies 0.19 eV below r²SCAN+rVV10's, and its conduction-band bottom 0.19 eV above r²SCAN+rVV10's, whose gap is 1.24 eV with the supercell's settings. Unless it is said below, a deep level stays put while those edges move, so its depth changes by that edge's shift.", "With r²SCAN+rVV10, VASP also relaxed the states that are stable or nearly so in a larger supercell, of 144 atoms whose images lie 15.3 Å apart, and corrected them likewise. That changed their energies by −0.02 eV at +2, −0.01 eV at +1, +0.04 eV at 0, +0.07 eV at −1 and −0.02 eV at −2. In that cell they and the perfect crystal were last relaxed with four k-points in place of one, which by itself changed their energies by up to 0.04 eV. One more state was run in that cell, but at a charge of +3, a carrier that was held in the first cell didn't stay localised there by our test, which can be too strict, so its energy is less sure. The results include those changes, while the structures and the relaxation that follows a capture are the first cell's. Any other charge takes the change of the nearest one that was repeated. Counting from the valence-band top, the first cell alone gave (+2/+1) at 0.49 eV; (+1/0) at 0.97 eV; (0/−1) at 1.02 eV; (−1/−2) at 1.23 eV.", "At a charge of +2, with four unpaired electrons and 85% of the atoms' spin on one Fe, it has 3 S at 2.22 to 2.44 Å and 3 Ge at 2.47 to 2.61 Å. At a charge of +1, with three unpaired electrons and 89% of the atoms' spin on one Fe, it has 3 S at 2.31 to 2.55 Å and 3 Ge at 2.38 to 2.58 Å. At a charge of 0, with two unpaired electrons and 77% of the atoms' spin on one Fe, it has 3 S at 2.28 to 2.49 Å and 3 Ge at 2.31 to 2.36 Å, and one S atom has moved 0.7 Å off its site. At a charge of −1, with one unpaired electron and 71% of the atoms' spin on one Fe, it has 3 S at 2.24 to 2.53 Å and 3 Ge at 2.31 Å, and one S atom has moved 0.8 Å off its site. At a charge of −2, it has 3 S at 2.20 to 2.50 Å and 3 Ge at 2.26 to 2.29 Å, and one Ge atom has moved 0.8 Å off its site.", "These energies put the crystal 27 meV per atom above its competing phases of other formulas, which is within the functional's error, so it is taken as level with them, which narrows the chemical potentials' range or fixes them. From its element at 0 K, whatever else that would form, it costs 0.56 eV less.", "At a charge of 0 the defect can capture a hole from the valence-band top, which frees 1.02 eV. The atoms then move, by 5.6 amu^½ Å in mass-weighted distance, and give 0.52 eV to phonons, so the emission peaks at 0.51 eV. Of that relaxation, 0.07 eV is the correction for the cell's size, mostly for the ions' polarisation beyond it. The motion and its forces are only those within the cell. By the forces that set off that motion, the phonons' mean energy is 20 meV, and so the Huang–Rhys factor is 26. That makes the band 0.24 eV wide at half its height in the cold, and 0.40 eV at 300 K. The two states' parabolas cross 0.12 eV up, which is the classical barrier to capture without light. Any error in HSE06's gap passes into these energies. Stiff modes rule the phonons' mean energy, so the Huang–Rhys factor is a lower bound. This isn't the light of a transition within Fe's own d or f shells, which wasn't calculated. In our tests of an earlier version of this method in GaN, emission peaks were 0.15 to 0.9 eV too low, or 4 to 26% of its gap.", "Where Fe has a partly filled d or f shell, its levels are less sure, since r²SCAN misplaces such a shell. At a charge of +4 a state with two unpaired electrons lay lowest in PBEsol, but had some of its charge in a band. So the one that was kept, with four unpaired electrons, may be an excited state, and that charge more stable than it seems.", "At a charge of +4, where it isn't stable, the last carriers may be the band's own, which only so small a cell holds near the defect. The size correction reaches 1.5 eV in the first supercell, so the energy at a charge of +4 is less sure. The charges 0 and −1 are stable by 0.04 eV at most, which is within this method's error, so they may not all be stable.", "The chemical potentials rest on energies at 0 K in r²SCAN+rVV10, by our DFT code, of the elements, the host and any competing phases, each relaxed within its symmetry and searched for lower magnetic states in small cells. Those phases were picked from lists of known and predicted crystals by earlier calculations and learned potentials' estimates, so one may have been missed. Unmeasured cells that seem to be only the host with a little of the guest weren't counted."], "on HSE06": ["Our DFT code then relaxed the perfect cell and 18 of the defect's structures in HSE06, on the same lattice but without dispersion forces. The perfect cell's atoms moved by up to 0.02 Å, which gained 0.02 eV, and the defect's structures were given the same moves beforehand. The valence-band top and the gap of 1.64 eV are HSE06's by our DFT code for the crystal's own cell, whose atoms were relaxed likewise, but on a k-mesh and with its symmetry kept. That widened the gap by 0.02 eV.", "At each structure's end our DFT code searched for a lower electronic state, with the net spin free. The atoms were held in that search, so it can miss a state that is lower only once they have moved. At a charge of 0 the state that counts is that search's, with two unpaired electrons, and lies 0.82 eV below the state with no net spin from which the search began, which is part of its gain on relaxing.", "At a charge of +1 the defect was also relaxed from the structure and spin that it has in DD-RSH-CAM, which gave no clearly lower state that it holds tightly. At a charge of 0 the defect was also relaxed from the structure and spin that it has in DD-RSH-CAM, which gave no clearly lower state that it holds tightly. At a charge of −2 the defect was also relaxed from the structure and spin that it has in DD-RSH-CAM, which gave the state that counts, whose gain on relaxing is from there.", "With r²SCAN+rVV10, VASP also relaxed the states that are stable or nearly so in a larger supercell, of 144 atoms whose images lie 15.3 Å apart, and corrected them likewise. That changed their energies by −0.02 eV at +2, −0.01 eV at +1, +0.04 eV at 0, +0.07 eV at −1 and −0.02 eV at −2. In that cell they and the perfect crystal were last relaxed with four k-points in place of one, which by itself changed their energies by up to 0.04 eV. One more state was run in that cell, but at a charge of +3, a carrier that was held in the first cell didn't stay localised there by our test, which can be too strict, so its energy is less sure. HSE06 wasn't run in that cell, and its energies at those charges are given the same changes. Any other charge takes the change of the nearest one that was repeated.", "As the Fermi level rises through the gap, the defect's charge goes from +2 to +1, then 0, then −2. (+2/+1) lies 0.75 eV above the valence-band top and 0.89 eV below the conduction-band bottom. (+1/0) lies 1.32 eV above the valence-band top and 0.32 eV below the conduction-band bottom. (0/−2) lies 1.40 eV above the valence-band top and 0.24 eV below the conduction-band bottom. It takes more than one electron at once (negative U), and there the charge −1 lies 0.11 eV higher.", "Counting from the valence-band top, the study from r²SCAN+rVV10's energies, in HSE06's gap of 1.62 eV on r²SCAN's structure, has (+2/+1) at 0.49 eV; (+1/0) at 1.02 eV; (0/−1) at 1.06 eV; (−1/−2) at 1.14 eV.", "At a charge of +2, with four unpaired electrons and 84% of the atoms' spin on one Fe, it has 3 S at 2.29 to 2.47 Å and 3 Ge at 2.49 to 2.68 Å. At a charge of +1, with three unpaired electrons and 90% of the atoms' spin on one Fe, it has 3 Ge at 2.37 to 2.68 Å and 3 S at 2.37 to 2.56 Å. At a charge of 0, with two unpaired electrons and 76% of the atoms' spin on one Fe, it has 3 S at 2.30 to 2.63 Å and 3 Ge at 2.40 to 2.60 Å. At a charge of −2, with four unpaired electrons and 85% of the atoms' spin on one Fe, it has 3 S at 2.32 to 2.77 Å and 3 Ge at 2.54 to 2.61 Å, and one Ge atom has moved 1.2 Å off its site.", "In HSE06 some of the charge is in a band at a charge of +4, so that state is left out.", "The defect's own relaxation in HSE06 gained 0.05 eV at +3, 0.07 eV at +2, 0.10 eV at +1, 0.85 eV at 0, 0.19 eV at −1 and 0.05 eV at −2.", "At a charge of +2 the defect can capture an electron from the conduction-band bottom, which frees 0.89 eV. The atoms then move, by 4.6 amu^½ Å in mass-weighted distance, and give 0.26 eV to phonons, so the emission peaks at 0.62 eV. Of that relaxation, 0.04 eV is the correction for the cell's size, mostly for the ions' polarisation beyond it. The motion and its forces are only those within the cell. By the forces that set off that motion, the phonons' mean energy is 29 meV, and so the Huang–Rhys factor is 9.3. That makes the band 0.20 eV wide at half its height in the cold, and 0.29 eV at 300 K. The two states' parabolas cross 0.37 eV up, which is the classical barrier to capture without light. Any error in HSE06's gap passes into these energies. Stiff modes rule the phonons' mean energy, so the Huang–Rhys factor is a lower bound. This isn't the light of a transition within Fe's own d or f shells, which wasn't calculated. This hybrid's light, as it's calculated here, wasn't checked against measurement.", "Where Fe has a partly filled d or f shell, its levels are less sure, since its starting structures and spins come from semilocal functionals, and a hybrid too can misplace such a shell. That near the conduction-band bottom, and at so high a charge, (0/−2) may not lie in the gap at all, given the error of the correction for the cell's size."], "on DD-RSH-CAM": ["Our DFT code then relaxed the perfect cell and 19 of the defect's structures in DD-RSH-CAM, on the same lattice but without dispersion forces. The perfect cell's atoms moved by up to 0.01 Å, which gained 0.01 eV, and the defect's structures were given the same moves beforehand. The valence-band top and the gap of 1.57 eV are DD-RSH-CAM's by our DFT code for the crystal's own cell, whose atoms were relaxed likewise, but on a k-mesh and with its symmetry kept. That widened the gap by 0.01 eV. DD-RSH-CAM's share of exact exchange falls from 100% at short range to 9% at long range, which is the inverse of the crystal's electronic permittivity, and is half way between at 0.4 Å.", "At each structure's end our DFT code searched for a lower electronic state, with the net spin free. The atoms were held in that search, so it can miss a state that is lower only once they have moved. At a charge of 0 the state that counts is that search's, with four unpaired electrons, and lies 2.78 eV below the state with no net spin from which the search began, which is part of its gain on relaxing. At a charge of −1 the state that counts is that search's, with three unpaired electrons, and lies 0.37 eV below the state with one unpaired electron from which the search began, which is part of its gain on relaxing. At a charge of −2 the state that counts is that search's, with four unpaired electrons, and lies 2.34 eV below the state with no net spin from which the search began, which is part of its gain on relaxing.", "At a charge of +1 the defect was also relaxed from the structure and spin that it has in HSE06, which gave no clearly lower state that it holds tightly. At a charge of 0 the defect was also relaxed from the structure and spin that it has in HSE06, which gave no clearly lower state that it holds tightly. At a charge of −1 the defect was also relaxed from the structure and spin that it has in HSE06, which gave no clearly lower state that it holds tightly. At a charge of −2 the defect was also relaxed from the structure and spin that it has in HSE06, which gave no clearly lower state that it holds tightly.", "With r²SCAN+rVV10, VASP also relaxed the states that are stable or nearly so in a larger supercell, of 144 atoms whose images lie 15.3 Å apart, and corrected them likewise. That changed their energies by −0.02 eV at +2, −0.01 eV at +1, +0.04 eV at 0, +0.07 eV at −1 and −0.02 eV at −2. In that cell they and the perfect crystal were last relaxed with four k-points in place of one, which by itself changed their energies by up to 0.04 eV. One more state was run in that cell, but at a charge of +3, a carrier that was held in the first cell didn't stay localised there by our test, which can be too strict, so its energy is less sure. DD-RSH-CAM wasn't run in that cell, and its energies at those charges are given the same changes. Any other charge takes the change of the nearest one that was repeated.", "As the Fermi level rises through the gap, the defect's charge goes from +2 to 0, then −2. (+2/0) lies 1.01 eV above the valence-band top and 0.57 eV below the conduction-band bottom. It takes more than one electron at once, but there the charge +1 lies 0.02 eV higher, so near that a negative U isn't shown. (0/−2) lies 1.40 eV above the valence-band top and 0.18 eV below the conduction-band bottom. It takes more than one electron at once (negative U), and there the charge −1 lies 0.27 eV higher.", "Counting from the valence-band top, the study from r²SCAN+rVV10's energies, in HSE06's gap of 1.6 eV, has (+2/+1) at 0.49 eV; (+1/0) at 1.02 eV; (0/−1) at 1.06 eV; (−1/−2) at 1.14 eV. That puts (+2/+1) 1.13 eV, (+1/0) 0.59 eV, (0/−1) 0.56 eV and (−1/−2) 0.48 eV below HSE06's conduction-band bottom.", "At a charge of +2, with four unpaired electrons and 91% of the atoms' spin on one Fe, it has 3 S at 2.35 to 2.47 Å and 3 Ge at 2.51 to 2.75 Å. At a charge of 0, with four unpaired electrons and 92% of the atoms' spin on one Fe, it has 2 S at 2.35 to 2.41 Å and 2 Ge at 2.55 Å, and one Ge atom has moved 0.9 Å away from it. At a charge of −2, with four unpaired electrons and 92% of the atoms' spin on one Fe, it has 3 S at 2.37 to 2.75 Å and 3 Ge at 2.58 to 2.66 Å, and one Ge atom has moved 1.2 Å off its site.", "In DD-RSH-CAM some of the charge is in a band at a charge of +4, so that state is left out.", "The defect's own relaxation in DD-RSH-CAM gained 0.27 eV at +3, 0.21 eV at +2, 0.47 eV at +1, 3.11 eV at 0, 1.45 eV at −1 and 2.81 eV at −2.", "The following capture's numbers are only for information, and aren't settled, since one of its two states isn't counted as stable. At a charge of 0 the defect can capture a hole from the valence-band top, which frees 0.99 eV. The atoms then move, by 7.7 amu^½ Å in mass-weighted distance, and give 0.50 eV to phonons, so the emission peaks at 0.49 eV. Of that relaxation, 0.07 eV is the correction for the cell's size, mostly for the ions' polarisation beyond it. The motion and its forces are only those within the cell. By the forces that set off that motion, the phonons' mean energy is 16 meV, and so the Huang–Rhys factor is 31. That makes the band 0.21 eV wide at half its height in the cold, and 0.38 eV at 300 K. The two states' parabolas cross 0.12 eV up, which is the classical barrier to capture without light. Any error in DD-RSH-CAM's gap passes into these energies. This capture is at the level (+1/0), 0.99 eV above the valence-band top and 0.58 eV below the conduction-band bottom. That isn't among the levels above, since the state at a charge of +1 misses being stable by 0.02 eV where it comes nearest. In that state, with three unpaired electrons and 83% of the atoms' spin on one Fe, it has 3 S at 2.31 to 2.67 Å and 3 Ge at 2.56 to 2.72 Å.", "Where Fe has a partly filled d or f shell, its levels are less sure, since its starting structures and spins come from semilocal functionals, and a hybrid too can misplace such a shell. That near the conduction-band bottom, and at so high a charge, (0/−2) may not lie in the gap at all, given the error of the correction for the cell's size."]}, "run_times": ["HSE06 single point, with a search for lower states, in our DFT code, 2 runs (64 to 65 atoms): 495 to 626 s each on 8 vCPUs (AMD EPYC, Intel Xeon).", "HSE06 relaxation, with a search for lower states, in our DFT code, 20 runs (64 to 65 atoms): 269 to 9,580 s each on 8 vCPUs (AMD EPYC, Intel Xeon).", "HSE06 band edges of the host in our DFT code, 2 runs (16 atoms): 74 to 84 s each on 16 vCPUs (Intel Xeon).", "HSE06 relaxation of the host's own cell in our DFT code (16 atoms): 64 s on 8 vCPUs (Intel Xeon).", "DD-RSH-CAM single point, with a search for lower states, in our DFT code, 2 runs (64 to 65 atoms): 803 to 1,608 s each on 8 vCPUs (AMD EPYC, Intel Xeon).", "DD-RSH-CAM relaxation, with a search for lower states, in our DFT code, 21 runs (64 to 65 atoms): 260 to 35,593 s each on 8 vCPUs (AMD EPYC, Intel Xeon).", "DD-RSH-CAM band edges of the host in our DFT code, 2 runs (16 atoms): 119 to 123 s each on 16 vCPUs (Intel Xeon).", "DD-RSH-CAM relaxation of the host's own cell in our DFT code (16 atoms): 215 s on 8 vCPUs (Intel Xeon).", "HSE06 single point of a reference in our DFT code (1 atoms): 43 s on 8 vCPUs (AMD EPYC).", "r²SCAN+rVV10 single point, with a search for lower states, in our DFT code, 6 runs (64 to 65 atoms): 67 to 185 s each on 8 vCPUs (AMD EPYC).", "r²SCAN+rVV10 single point of a reference in our DFT code (1 atoms): 4 s on 8 vCPUs (AMD EPYC).", "G₀W₀ of the host in our DFT code (16 atoms): 35 s on 16 vCPUs (AMD EPYC).", "G₀W₀ of a doped supercell in our DFT code (65 atoms): 80 s on 16 vCPUs (AMD EPYC)."]}